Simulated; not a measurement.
{"material": "amorphous Hf₄₇Si₃₁Zr₁₃Mg₉ oxide", "nominal_atomic_percent": {"Hf": 16.15, "Mg": 3.09, "O": 65.64, "Si": 10.65, "Zr": 4.47}, "how_its_cells_were_made": "The learned potential PET-MAD-S 1.6 cooled 6 melts of about 99 atoms (starting temperature 3900 to 4400 K) at 86 to 97 K/ps, with its pressure corrected to DFT's, to 45% of their starting temperature, and then to 300 K in a few ps. VASP, in r²SCAN+rVV10 without spin, then relaxed each glass's atoms and volume at 0 K. Springs kept the hot anions from pairing. So fast a quench leaves more disorder than a real glass has, and the composition may really crystallise or unmix.", "cell": "Number 5 of 6. One cell's values scatter about the glass's.", "atoms_in_the_cell": {"Hf": 16, "Mg": 3, "O": 65, "Si": 11, "Zr": 4}, "structure": {"method": "A learned potential's quench, last relaxed in r²SCAN+rVV10 by our DFT code.", "cubic_cell_side_angstrom": 10.661, "positions_angstrom": {"Hf": [[1.43, 2.6, 7.92], [9.59, 7.65, 5.99], [9.86, 3.44, 2.27], [2.79, 5.14, 5.44], [4.57, 5.44, 2.68], [0.95, 0.4, 4.06], [7.93, 4.99, 4.55], [4.69, 6.51, 9.68], [0.86, 10.1, 8.52], [9.81, 3.87, 9.85], [6.42, 3.93, 0.07], [6.44, 8.22, 6.7], [0.12, 6.69, 3.15], [2.93, 8.16, 5.11], [9.36, 0.29, 6.55], [1.7, 5.43, 0.37]], "Mg": [[10.28, 4.68, 6.56], [6.35, 1.85, 5.72], [5.0, 10.55, 4.23]], "O": [[1.44, 9.36, 4.94], [8.95, 5.74, 2.68], [4.48, 8.96, 6.38], [4.69, 1.71, 3.16], [6.46, 6.06, 0.13], [9.68, 8.23, 4.08], [7.82, 3.6, 9.1], [5.55, 7.09, 8.08], [8.1, 9.41, 5.85], [9.86, 5.79, 4.99], [2.55, 6.12, 9.21], [2.46, 1.65, 4.34], [8.33, 4.26, 0.8], [6.03, 3.04, 7.32], [0.28, 9.96, 0.01], [2.92, 10.42, 0.18], [6.44, 3.35, 4.38], [4.79, 10.4, 8.69], [4.17, 8.36, 10.41], [1.56, 6.65, 4.51], [7.22, 9.18, 8.25], [6.45, 6.09, 3.46], [3.67, 5.39, 0.85], [10.13, 2.39, 0.46], [4.86, 7.48, 2.12], [0.7, 4.83, 2.13], [4.27, 4.73, 6.63], [6.8, 0.83, 3.98], [1.28, 1.26, 9.41], [2.56, 10.4, 7.42], [8.67, 8.71, 10.37], [7.58, 0.44, 10.18], [7.06, 1.77, 1.71], [1.52, 10.24, 2.3], [7.69, 6.85, 5.99], [5.41, 10.41, 0.68], [0.3, 1.85, 2.69], [5.73, 3.81, 2.04], [1.45, 3.99, 6.32], [7.5, 8.11, 2.15], [0.51, 1.12, 6.79], [2.61, 6.92, 6.78], [8.2, 4.35, 6.52], [9.63, 0.36, 4.55], [10.13, 5.8, 10.45], [9.42, 10.65, 8.63], [5.61, 2.17, 10.29], [10.14, 3.34, 7.98], [3.34, 4.03, 3.65], [10.44, 9.17, 6.97], [3.68, 9.3, 3.53], [9.18, 10.22, 1.97], [3.44, 2.67, 8.02], [6.24, 8.75, 4.23], [0.15, 6.43, 7.48], [1.25, 3.91, 9.83], [1.85, 7.23, 1.74], [8.01, 1.75, 6.89], [4.02, 6.48, 4.39], [2.66, 2.35, 1.64], [8.94, 3.39, 3.95], [10.07, 7.77, 1.49], [5.04, 4.5, 9.2], [1.46, 8.28, 8.9], [4.85, 0.7, 6.11]], "Si": [[4.63, 3.71, 7.82], [6.4, 1.01, 0.41], [9.79, 9.23, 0.86], [6.23, 2.35, 3.06], [3.2, 2.45, 3.15], [8.17, 9.89, 9.31], [4.12, 10.41, 7.18], [4.33, 9.97, 10.17], [7.67, 3.22, 7.53], [6.21, 7.67, 3.01], [1.61, 6.93, 8.07]], "Zr": [[1.2, 1.14, 0.84], [8.44, 6.49, 0.88], [8.2, 9.79, 3.68], [3.0, 8.84, 1.71]]}}, "density": {"method": "The volume that VASP's r²SCAN+rVV10 gave after the learned potential's quench.", "known_error": "It was 4% from the measured density (root mean square) in 45 oxide glasses and dense films.", "g_per_cm3": 6.36}, "thermal_conductivity": {"method": "Calculated by the harmonic theory of Allen and Feldman, in r²SCAN+rVV10 without spin, by our plane-wave PAW DFT code. That relaxed the cell's atoms again at its volume, to 0.003 eV/Å, and found its force constants by perturbation theory, at 500 eV and Γ. They were interpolated to 4×4×4 wavevectors, with the long-ranged forces of the Born charges. A mode's diffusivity sums its couplings to the others by the heat flux, and we gave that sum's delta function a Gaussian's standard deviation of 1.3 meV, which is four spacings of the lower half of the modes. The modes have Bose–Einstein statistics, and the structure is frozen at every temperature. Anharmonicity, the long free paths of sound waves, any electrons' heat and a film's interfaces are left out.", "known_error": "It usually reads low, and it failed its check on films. For about 55 bulk oxide glasses at room temperature, it gave a median 0.8 of the measured value, and 0.65 to 1.1 for eight in ten. About a quarter of those were measured as diffusivities, which we multiplied by our own heat capacities. For 19 oxide and nitride films the median was 0.8 too, but that range was 0.5 to 1.6, and it predicted the changes between one laboratory's films no better than assuming none. In–Zn and In–Ga–Zn oxides read 0.45 to 0.75, and no oxide of Hf or Zr could be checked. Other temperatures are nearly unchecked, and the cold values can be much lower still, as Si₃N₄'s was at 100 K.", "at_300_k_w_per_m_k": 0.789, "along_x_y_and_z_at_300_k_w_per_m_k": [0.802, 0.75, 0.816], "by_temperature_w_per_m_k": {"100 K": 0.38, "150 K": 0.533, "200 K": 0.647, "250 K": 0.729, "300 K": 0.789, "400 K": 0.866, "500 K": 0.911, "600 K": 0.938}}, "dielectric_response": {"method": "Perturbation theory in r²SCAN+rVV10 by our DFT code, on a shifted 2×2×2 mesh, with the ions' part from the harmonic modes at Γ. One soft mode can dominate that part in a cell.", "known_error": "These weren't themselves checked against measurements. In 356 oxide cells both constants were a median 2% above those of a method in VASP, whose static constant erred by about 25% against measured oxides. That one was 1.6 to 1.8 times too high for five of nine films with much La or Zr, and only 0.4 to 0.6 of the four highest measured constants, those of Nb₂O₅, SrTa₂O₆, LaLuO₃ and a bismuth borate.", "electronic_dielectric_constant": 3.64, "static_dielectric_constant": 14.6, "mean_born_charges_e": {"Hf": 4.85, "Mg": 2.14, "O": -2.19, "Si": 3.58, "Zr": 4.83}}, "run_times": ["r²SCAN+rVV10 relaxation, perturbation theory with a field and Allen–Feldman sums in our DFT code (99 atoms): 606 s on 16 vCPUs (AMD EPYC)."]}